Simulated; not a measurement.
{"property": "migration barrier of a dopant or an impurity", "host": "SiO2", "host_structure": "α-quartz", "guest": "Br", "defect": "interstitial Br", "charge": 1, "unpaired_electrons": 0, "choice_of_charge": "A rough first look in r²SCAN tried the charges +1 and −1. This one was taken as the lowest of those over part of the gap. It needn't be the stable one at a given Fermi level.", "definition": "The highest point of the lowest path that was found on which the guest can travel without end in at least one direction, counted from the defect's lowest form (a form is a relaxed local minimum), at a fixed charge and spin. As for diffusion in equilibrium, the path needn't pass through that form, though a guest that starts there has to get out of it first. The guest may take a host atom's site while that atom stays beside it (within 3.3 Å for the lowest form, unless the path has a lower one, and about 4.7 Å on the way, or 0.3 Å more in the larger cell). It leaves out the energy to form the defect, and any trapping at others.", "method": "Plane-wave PAW DFT in our DFT code, on the host's r²SCAN lattice, with the supercell fixed and all atoms free. Forms were relaxed from many starts and joined by climbing-image elastic bands, in r²SCAN at 420 eV, in 72 sites with one mean-value k-point. The search then went on from its low forms and hops in 243 sites with the Γ point. In all it took 194 relaxations and 150 bands in r²SCAN. r²SCAN's barrier is from single points on the deciding structures, at 520 eV with one mean-value k-point. HSE06's adds to each of those the change from r²SCAN to HSE06 in the 72-site cell, where both relaxed the forms and the bands. HSE06 had no search of its own. The barrier has no spin polarisation. Single points at 420 eV, with the searches' k-points, then tested the lowest form and the highest saddle against r²SCAN's triplet and, if that lay under 2.5 eV above, against a start with opposite spins. Warnings about magnetism can come from those. A charged cell has a uniform background, and no correction, which would nearly cancel in a barrier. There is no zero-point, thermal, spin–orbit or added dispersion term.", "known_errors": "Against measured barriers of interstitials, r²SCAN missed 13 in covalent semiconductors, mostly silicon, by 0.11 eV on average (at worst 0.75 too low); 5 of H, Li and He in TiO₂, SnO₂ and In₂O₃ by 0.42 eV on average (at worst 1.15 too low); and 10 loosely measured ones, most in nitrides, by 0.43 eV on average (at worst 1.15 too low). HSE06 did about as well. None was of a halogen or in HfO₂, ZrO₂ or Al₂O₃, and a measured barrier can include trapping or be along a harder direction. The search can miss a lower form or path. A second one, with other random starts and twice the effort, moved 3 of 97 barriers by over 0.1 eV. VASP, on the same structures, came within 0.02 eV of 18 r²SCAN barriers of closed-shell defects in hosts with a gap, on average, and 0.11 at worst.", "migration_barrier_eV": {"r2SCAN": 0.47, "HSE06": 0.48}, "r2SCAN_barrier_is_for_travel": "along [0 0 1]", "directions": {"about": "These are r²SCAN's as relaxed, and those by extent count from form A. Directions and planes are in the conventional cell, and stand for their equivalents, which together may span more dimensions than one path does. All but the lowest had a lighter search, and so are upper bounds.", "r2SCAN_barriers_by_extent_of_travel_eV": {"along [0 0 1]": 0.47, "in all three dimensions": 2.11}}, "path": {"about": "Structures and energies here are r²SCAN's as relaxed, before the final single points, and energies count from form A. A letter stands for all of a form's copies by symmetry, and a hop may be taken either way. Up to five of the lowest forms are listed, with those on the path. Other atoms than those named may lie well off their sites.", "forms": {"A": {"r2SCAN_energy_eV": 0.0, "is": "Br between the sites. Nearest to the guest are 2 O at 2.01 Å."}, "B": {"r2SCAN_energy_eV": 0.0, "is": "Br between the sites. Nearest to the guest are 2 O at 1.99 to 2.05 Å."}, "C": {"r2SCAN_energy_eV": 0.02, "is": "Br between the sites. Nearest to the guest are 2 O at 2.03 Å."}, "D": {"r2SCAN_energy_eV": 0.09, "is": "Br between the sites. Nearest to the guest are 2 O at 2.02 to 2.03 Å."}, "E": {"r2SCAN_energy_eV": 0.1, "is": "Br between the sites. Nearest to the guest are 2 O at 1.99 to 2.10 Å."}}, "hops": [{"hop": 1, "between": ["A", "B"], "largest_moves": "O by 1.0 Å, O by 1.0 Å, O by 1.0 Å, O by 0.9 Å, O by 0.9 Å and O by 0.8 Å", "r2SCAN_energies_along_it_eV": [0.0, 0.01, 0.05, 0.07, 0.08, 0.07, 0.04, 0.01, 0.0]}, {"hop": 2, "between": ["D", "B"], "largest_moves": "Br by 1.1 Å", "r2SCAN_energies_along_it_eV": [0.09, 0.47, 0.15, 0.03, 0.0], "is_the_highest": true}, {"hop": 3, "between": ["D", "B"], "largest_moves": "O by 1.1 Å, O by 1.1 Å, O by 1.1 Å, Br by 1.1 Å, O by 1.1 Å and O by 1.1 Å", "r2SCAN_energies_along_it_eV": [0.09, 0.17, 0.24, 0.27, 0.31, 0.33, 0.31, 0.45, 0.09, 0.0]}], "a_sequence_of_hops_that_repeats": [1, 2, 3, 1], "at_the_highest_saddle": "Nearest to the guest are 1 O at 1.91 Å."}, "r2SCAN_as_relaxed_by_sites_in_the_supercell_eV": {"72": 0.65, "243": 0.47, "72, for the larger cell's form and saddle": 0.65}, "structures": {"about": "The cells are the host's r²SCAN ones. The atoms are those within 4.5 Å of the guest, in Å from it, as r²SCAN relaxed them. The saddle needn't lie beside the lowest form.", "space_group": "P3_221 (154)", "conventional_cell_ang": [[4.921, 0.0, 0.0], [-2.46, 4.262, 0.0], [0.0, 0.0, 5.416]], "supercell_ang": [[-7.381, 12.785, 0.0], [-7.381, -12.785, 0.0], [0.0, 8.523, 16.249]], "lowest_form": ["Br 0.00 0.00 0.00", "O -1.76 0.97 0.00", "O 1.72 -1.04 0.00", "O -1.87 -0.53 2.19", "O 0.47 -1.88 -2.19", "Si 1.51 -2.36 -1.06", "Si -2.80 0.13 1.05", "Si -1.57 2.38 -0.91", "Si 2.85 -0.16 0.90", "O 2.09 0.61 2.07", "O -0.51 2.11 -2.08", "O -1.02 -2.94 1.51", "O -2.04 -2.35 -1.52", "O 1.11 2.95 1.44", "O 2.00 2.44 -1.45", "Si -1.15 -1.89 2.74", "Si -1.06 -1.94 -2.74", "O -1.11 3.49 0.14", "O 3.58 0.78 -0.15", "O 0.33 -1.57 3.30", "O -1.53 -0.50 -3.31", "O 0.95 -3.55 -0.17", "O -3.55 -0.95 0.16", "Si 1.57 2.03 2.68", "Si 0.98 2.37 -2.69", "O 0.36 1.77 3.71", "O 1.36 1.20 -3.72", "Si 0.16 4.13 0.90", "Si -0.08 -4.13 0.94", "Si 3.50 2.21 -0.91", "Si -3.53 -2.14 -0.95", "O -3.01 2.65 -1.50", "O 3.81 -1.28 1.49", "O -3.76 1.26 1.63", "O 2.96 -2.62 -1.64"], "highest_saddle": ["Br 0.00 0.00 0.00", "O 1.24 -1.36 0.51", "O -0.41 2.06 -1.29", "O -2.27 1.00 0.17", "Si 2.42 -0.40 1.37", "O 0.08 -2.18 -1.77", "Si 1.11 -2.67 -0.65", "Si -1.80 2.40 -0.51", "O 1.67 0.40 2.52", "O -1.98 -0.59 2.35", "O 3.11 0.50 0.26", "Si -3.03 0.08 1.31", "Si 0.88 2.29 -2.27", "O 0.70 2.73 1.84", "Si -1.45 -2.14 -2.35", "O -1.85 -0.68 -2.91", "O 2.20 2.39 -1.37", "O 1.01 1.05 -3.30", "O -2.43 -2.54 -1.14", "Si 1.19 1.85 3.10", "O -1.34 -3.09 1.85", "O -1.55 3.46 0.65", "Si -1.45 -1.98 3.03", "O 0.61 -3.89 0.23", "Si 3.41 1.95 -0.40", "O 2.59 -2.80 -1.20", "O -3.85 -1.07 0.56", "O 0.01 -1.77 3.67", "O 2.88 -0.71 -2.82", "O 3.34 -1.55 1.92", "Si -0.20 3.99 1.38", "O -2.82 2.89 -1.62", "Si 1.97 -0.05 -4.00", "O 0.02 1.62 4.17"]}, "warnings_in_any_run_including_those_set_aside": {"cutoff_below_recommended": "The cutoff of 420 eV is below the recommended 500 eV.", "neb_end_point": "The last end point has a residual force of 1.35 eV/Å, so the barrier from this end point is underestimated.", "barrier_in_doubt": "The path is highest at an end point, so it has no barrier, to the accuracy of force_tolerance.", "lost_moment": "An atom or the cell lost its initial magnetic moment."}, "run_times": ["a first look at one charge, with several r²SCAN relaxations side by side, in our DFT code (73 atoms): 219 s on 16 vCPUs (Intel Xeon).", "a stretch of the search, which is many r²SCAN relaxations and elastic bands, in our DFT code, 3 runs (73 to 244 atoms): 118 to 6,427 s each on 16 vCPUs (AMD EPYC).", "r²SCAN single point, in our DFT code, 2 runs (73 atoms): 13 to 14 s each on 16 vCPUs (AMD EPYC).", "r²SCAN single point, at the higher cutoff and on the finer mesh, in our DFT code, 6 runs (244 atoms): 45 to 66 s each on 16 vCPUs (AMD EPYC).", "relaxations in r²SCAN and then in HSE06, in our DFT code, 3 runs (73 atoms): 43 to 57 s each on 16 vCPUs (AMD EPYC).", "elastic bands in r²SCAN and then in HSE06, with their ends' relaxations, in our DFT code, 3 runs (73 atoms): 319 to 487 s each on 16 vCPUs (AMD EPYC).", "HSE06 single point, in our DFT code (73 atoms): 34 s on 16 vCPUs (AMD EPYC).", "r²SCAN single points that test a closed shell against spin-polarised states, in our DFT code (244 atoms): 165 s on 16 vCPUs (AMD EPYC).", "r²SCAN and HSE06 single points that test a closed shell against spin-polarised states, in our DFT code, 2 runs (73 atoms): 112 to 142 s each on 16 vCPUs (AMD EPYC)."]}